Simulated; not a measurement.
{"material": "amorphous Ta₅₃Al₃₁Nb₁₆ oxide", "family": "optical oxide films and glasses", "design": {"base": "Ta", "second": "Al", "second_percent": 31, "third": "Nb", "third_percent": 16, "fourth": null, "fourth_percent": 0}, "nominal_atomic_percent": {"Al": 9.72, "Nb": 5.02, "O": 68.65, "Ta": 16.61}, "method": "The learned potential PET-MAD-S 1.6 cooled 6 melts of about 101 atoms (starting temperature 4200 to 4500 K) at 92 to 98 K/ps, with its pressure corrected to DFT's, to 45% of their starting temperature, and then to 300 K in a few ps. r²SCAN+rVV10 then relaxed each glass's atoms and volume at 0 K. Springs kept the hot anions from pairing. So fast a quench leaves more disorder than a real glass has, and the composition may really crystallise or unmix. VASP then calculated the cells in r²SCAN+rVV10 at one k-point, without spin. A cell counts as relaxed if no force is over 0.15 eV/Å. A learned potential proposes how the ions follow a strain or a field, and directions in which it slides are pinned. That can leave one cell's modulus a fifth too high. The moduli are Voigt's averages, an upper bound. Neighbours are counted within 1.32 times the cation's usual distance to its three nearest anions, and their means are over the cations. The mean bond length averages each kind of bond's median. The formation energy is from the elements' crystals and molecules, whose runs had their own cutoff and k-meshes, with no correction. The electrons' responses are plain r²SCAN's. The spectrum is of independent electrons on a finer mesh, with the empty bands raised by HSE06's shift. Tauc's line is fitted where α is 30,000 to 200,000 per cm, and no gap is given where it ends well below the cells' lowest transitions. The index is at 633 nm, from ε∞ in a finite field, with that spectrum's dispersion.", "check_against_measurements": {"summary": "Against measurements on dense films and bulk glasses of oxides and oxynitrides, this method's mean error, and its root-mean-square error in a change, were: density 1% low and 5% (45 cases); Young's modulus 18% low and 21% (29 cases); index 1% high and 3% (34 cases); dielectric constant κ 3% low and 37% (76 cases); Tauc gap 13% low and 23% (31 cases, and 1 with no value). Over amorphous materials of all sorts, they were 1% high and 2% for 50 bond lengths, and 1% high and 13% for 53 coordination numbers. No formation energy or thermal conductivity was compared.", "properties": {"density": {"bar": "met", "least_change_taken_as_resolved": "12%"}, "Young's modulus": {"bar": "missed, with an error in a change of 21% (23% among films), against a bar of 11% and 64% for predicting no change", "least_change_taken_as_resolved": "26%"}, "refractive index": {"bar": "missed, with an error in a change of 4.1% among films, against a bar of 3.5% and 19% for predicting no change", "least_change_taken_as_resolved": "7%"}, "dielectric constant κ": {"bar": "missed, with an error in a change of 37% (45% among films), against a bar of 15% and 90% for predicting no change", "least_change_taken_as_resolved": "57%"}, "Tauc gap": {"bar": "missed, with an error in a change of 23%, against a bar of 9% and 39% for predicting no change", "least_change_taken_as_resolved": "26%"}, "mean bond length": {"bar": "missed, with an error in a change of 2.7% among films, against a bar of 2% and 22% for predicting no change", "least_change_taken_as_resolved": "4%"}, "mean coordination number": {"bar": "missed, with an error in a change of 13% (15% among films), against a bar of 10% and 69% for predicting no change", "least_change_taken_as_resolved": "17%"}}}, "density_g_per_cm3": {"mean": 6.008, "standard_error": 0.075, "cells": 6}, "youngs_modulus_gpa": {"mean": 91.995, "standard_error": 4.798, "cells": 6}, "refractive_index": {"mean": 2.001, "standard_error": 0.017, "cells": 4}, "static_dielectric_constant": {"mean": 14.499, "standard_error": 0.264, "cells": 4}, "tauc_gap_ev": {"mean": 4.495, "standard_error": 0.032, "cells": 4}, "mean_coordination": {"mean": 5.258, "standard_error": 0.065, "cells": 6}, "mean_bond_length_angstrom": {"mean": 1.921, "standard_error": 0.007, "cells": 6}, "formation_energy_ev_per_atom": {"mean": -3.024, "standard_error": 0.005, "cells": 6}, "reuss_lower_bound_on_youngs_modulus_gpa": 81.582, "neighbours": {"Al": {"O": {"number": 4.424, "median_distance_angstrom": 1.794}}, "Nb": {"O": {"number": 5.467, "median_distance_angstrom": 1.957}}, "O": {"Al": {"number": 0.627, "median_distance_angstrom": 1.794}, "Nb": {"number": 0.394, "median_distance_angstrom": 1.957}, "Ta": {"number": 1.38, "median_distance_angstrom": 1.968}}, "Ta": {"O": {"number": 5.683, "median_distance_angstrom": 1.968}}}, "spectrum": {"note": "Near and below the gap it includes the defect states that so fast a quench leaves.", "photon_energy_ev": [3.5, 4.0, 4.5, 5.0, 5.5, 6.0, 6.5, 7.0, 7.5], "epsilon_2": [0.0, 0.006, 0.046, 0.469, 1.645, 3.233, 4.028, 4.537, 4.514]}, "notes_on_the_results": {"remarks": ["HSE06's highest filled and lowest empty levels at Γ, which may be a defect's, lie 4.27, 3.78, 4.08, 4.45 eV apart in the cells. It puts the six levels on each side of the gap 1.09 eV further apart, on average, than r²SCAN does.", "Tauc's line is fitted to the cells' mean r²SCAN spectrum of independent electrons, raised by that much, where α is 30,000 to 200,000 cm⁻¹. α first reaches 10,000 cm⁻¹ at 4.65 eV and 100,000 cm⁻¹ at 5.25 eV.", "The cells' own indices are 1.998, 1.983, 1.973, 2.048, and those cells' mean density is 6.043 g/cm³."]}, "run_times": ["melt and quench on the learned potential PET-MAD-S 1.6 (with VASP's single points, to correct its pressure), 4 runs (102 atoms): 6,138 to 6,694 s each on 4 vCPUs (AMD EPYC).", "r²SCAN+rVV10 relaxation in VASP, 6 runs (96 to 102 atoms): 476 to 1,102 s each on 16 vCPUs (AMD EPYC, Intel Xeon).", "r²SCAN response to a field in VASP, 4 runs (102 atoms): 1,513 to 4,747 s each on 16 vCPUs (AMD EPYC).", "r²SCAN+rVV10 force constants in VASP, 4 runs (102 atoms): 516 to 949 s each on 16 vCPUs (AMD EPYC, Intel Xeon).", "r²SCAN+rVV10 elastic constants in VASP, 6 runs (96 to 102 atoms): 711 to 1,458 s each on 16 vCPUs (AMD EPYC, Intel Xeon).", "HSE06 levels in VASP, 4 runs (102 atoms): 169 to 316 s each on 16 vCPUs (AMD EPYC, Intel Xeon).", "r²SCAN optical spectrum in VASP, 4 runs (102 atoms): 385 to 694 s each on 16 vCPUs (AMD EPYC, Intel Xeon).", "r²SCAN response to a field in VASP (again, by damped steps, as the Born charges had missed their sum rule), 2 runs (102 atoms): 2,241 to 2,402 s each on 16 vCPUs (Intel Xeon).", "melt and quench on the learned potential PET-MAD-S 1.6, 2 runs (96 to 102 atoms): 8,744 to 9,305 s each on 4 vCPUs (AMD EPYC)."]}